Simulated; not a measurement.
{"formula": "Ca2MgScS4", "space_group": "P2/m", "property": "plasma frequency and Fermi velocity", "method": {"name": "r²SCAN", "program": "The DFT code and BoltzTraP2 26.3.1", "known_error": "In our tests on 28 metals, its plasma frequencies missed the measured ones by 13% in the median and were mostly too high, most of all in the magnets Fe and FeSn, at 1.7 and 2.6 times the measured."}, "notes": ["BoltzTraP2 interpolated the bands from 950 irreducible k-points. The sums over the Fermi surface are at 300 K, without spin–orbit coupling. The plasma frequency is Drude's, unscreened. All electrons are taken to have one mean free path λ, which isn't calculated. Correlations that make electrons heavier are left out."], "values": {"plasma_frequency_eV": 3.21, "rms_fermi_velocity_1e5_m_per_s": 5.24, "resistivity_times_mean_free_path_1e-16_ohm_m2": 25.7, "lowest_plasma_frequency_eV": 2.9, "highest_plasma_frequency_eV": 3.61, "resistivity_times_mean_free_path_along_best_axis_1e-16_ohm_m2": 21.7, "resistivity_times_mean_free_path_along_worst_axis_1e-16_ohm_m2": 30.8}, "structure": {"cell": {"a": 6.668, "b": 3.822, "c": 6.687, "beta": 109.42}, "sites": [["Ca", "1a", 0, 0, 0], ["Ca", "1e", 0.5, 0.5, 0], ["Mg", "1f", 0, 0.5, 0.5], ["Sc", "1g", 0.5, 0, 0.5], ["S", "2m", 0.242, 0, 0.7271], ["S", "2n", 0.2564, 0.5, 0.2697]], "relaxed_in": "r²SCAN", "starting_structure": "a calculated one from the Alexandria database"}, "ground_state": {"method": "r²SCAN", "program": "dft", "energy_above_hull_meV_per_atom": 59, "magnetic_order": "none"}, "notes_on_the_results": {"notes": ["The plasma frequency is 3.61 eV along b, 3.10 at 17° from the normal to the ab plane and 2.90 at 17° from a, with a root mean square of 3.21. On their own k-mesh, these sums have 0.29 states per eV and atom at the Fermi level.", "The resistivity times λ is 21.7 × 10⁻¹⁶ Ω m² along b, 26.1 at 7° from [101] and 30.8 at 7° from [10−1], with a harmonic mean of 25.7."]}, "run_times": {"this_property": ["r²SCAN single point with band energies, 5 runs (8 atoms, 250 k-points): from 7 s (bands at 134 k-points) to 11 s (bands at 950 k-points) on 16 vCPUs (AMD EPYC), summing to 44 s.", "BoltzTraP2, band interpolation and Boltzmann transport, 3 runs (8 atoms): from 2 s (2 bands, 134 irreducible k-points) to 4 s (2 bands, 950 irreducible k-points) on 4 vCPUs (Intel Xeon), summing to 8 s.", "Together these used 12 vCPU-minutes."]}}